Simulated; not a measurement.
{"series": "the step X–F + H₂O → X–OH + HF (X is the site's own atom), at the dangling bonds in a stack of Al₂O₃ on Si(001)", "what_changes": "the site", "about": "These values are gathered from the members' own records, and the series may have further members that aren't given here. A pair of members is compared in the methods that have both. The methods disagree on it if two put it in opposite orders, each by more than any stated margin, and it's otherwise too close to tell if one is within that margin. Signs are counted likewise. A percentage is null where the mean size is within the margin. Agreement between methods doesn't show that they're right.", "quantities": [{"quantity": "the barrier from the start, in eV", "methods_and_checks": ["Plane-wave PAW DFT, with waves that fade out about a cutoff of 510 eV and end at 561, the one k-point (¼, ¼, ¼) and 0.01 eV of Gaussian smearing. A learned potential proposed each route, and r²SCAN and HSE06 each relaxed its ends and its elastic band, unless a member's note says otherwise. The other hybrids are single points on HSE06's path, and the other functionals on r²SCAN's. Each member has its own lowest route, so the partner atoms can differ, as well as what the series changes. A route has a start and an end. Each is this route's own local minimum, with the reactants or the products side by side, and their lowest form can lie well under it. A site alone was relaxed once from the clean stack's structure, with no search for lower forms. Against 10 measured activation energies of H₂'s reaction with dangling bonds and of the H's loss, with zero-point terms, HSE06 was 0.35 eV off on average (16% of their size). That missed our marks, but beat predicting no change between like cases. The others' mean misses were: HISS 0.36 eV (17%), r²SCAN 0.39 eV (18%). At the Si and Ge of a channel, its barriers counted from H₂ in the gas were on average 0.33 eV too low (21%), and its energies to free an H atom 0.48 eV too high (18%). Some of the measured barriers count from H₂ dissolved in the oxide, which could move that first error by 0.1 eV (6%) either way. Those are all in Si, SiGe, SiC or SiO₂, and no other material's, passivant's or step's energy was checked. On Al₂O₃ on Si(001): The disorder of so small a cell leaves a built-in field of about 0.7 V/nm in the film, in HSE06, which shifts its levels with depth."], "members": [{"member": "a dangling bond on Si, backed by three Si, at H126, 0.5 Å into the Si from interface 2, the lower (001) face of Si under Al₂O₃", "note": "In HSE06 the program warned that an end may lie above its minimum, which would make the barrier from it too low. In HSE06 the path passes a well of at least 0.21 eV, so it is more than one step, and only one of its tops was climbed. In HSE06 the path dips at least 0.21 eV under its end on that side of the top, so the barrier from that dip is higher. The two paths differ in whether O227–Al253 and Al136–O195 change, so some of the functionals' spread may come from that.", "HSE06": 1.42, "HISS": 1.55, "r²SCAN": 1.36, "r²SCAN+rVV10": 1.34, "RPBE": 1.11}, {"member": "a dangling bond on Si, backed by two Si and one O, at H120, 0.6 Å into the Si from interface 2, the lower (001) face of Si under Al₂O₃", "note": "In HSE06 and r²SCAN the program warned that an end may lie above its minimum, which would make the barrier from it too low. In HSE06 the path dips at least 0.15 eV under its end on that side of the top, so the barrier from that dip is higher. In r²SCAN the path dips at least 0.12 eV under its end on that side of the top, so the barrier from that dip is higher. The two paths differ in whether O227–Al253 changes, so some of the functionals' spread may come from that.", "HSE06": 1.97, "HISS": 2.06, "r²SCAN": 1.96, "r²SCAN+rVV10": 1.94, "RPBE": 1.83}], "agreement": {"margin": 0.05, "all methods": {"on_each_member's_sign": {"agree": 2, "disagree": 0}, "on_each_pair's_order": {"agree": 1, "disagree": 0}}, "HISS against HSE06": {"on_each_member's_sign": {"agree": 2, "disagree": 0}, "on_each_pair's_order": {"agree": 1, "disagree": 0}, "mean_difference": 0.11, "mean_absolute_difference_as_percent_of_the_mean_size": 6.5, "mean_absolute_difference_in_changes_between_members_as_percent_of_their_mean_size": 7.3}, "r²SCAN against HSE06": {"on_each_member's_sign": {"agree": 2, "disagree": 0}, "on_each_pair's_order": {"agree": 1, "disagree": 0}, "mean_difference": -0.035, "mean_absolute_difference_as_percent_of_the_mean_size": 2.1, "mean_absolute_difference_in_changes_between_members_as_percent_of_their_mean_size": 9.1}, "r²SCAN+rVV10 against HSE06": {"on_each_member's_sign": {"agree": 2, "disagree": 0}, "on_each_pair's_order": {"agree": 1, "disagree": 0}, "mean_difference": -0.055, "mean_absolute_difference_as_percent_of_the_mean_size": 3.2, "mean_absolute_difference_in_changes_between_members_as_percent_of_their_mean_size": 9.1}, "RPBE against HSE06": {"on_each_member's_sign": {"agree": 2, "disagree": 0}, "on_each_pair's_order": {"agree": 1, "disagree": 0}, "mean_difference": -0.225, "mean_absolute_difference_as_percent_of_the_mean_size": 13.3, "mean_absolute_difference_in_changes_between_members_as_percent_of_their_mean_size": 30.9}}}, {"quantity": "the reverse barrier, in eV", "methods_and_checks": ["Plane-wave PAW DFT, with waves that fade out about a cutoff of 510 eV and end at 561, the one k-point (¼, ¼, ¼) and 0.01 eV of Gaussian smearing. A learned potential proposed each route, and r²SCAN and HSE06 each relaxed its ends and its elastic band, unless a member's note says otherwise. The other hybrids are single points on HSE06's path, and the other functionals on r²SCAN's. Each member has its own lowest route, so the partner atoms can differ, as well as what the series changes. A route has a start and an end. Each is this route's own local minimum, with the reactants or the products side by side, and their lowest form can lie well under it. A site alone was relaxed once from the clean stack's structure, with no search for lower forms. Against 10 measured activation energies of H₂'s reaction with dangling bonds and of the H's loss, with zero-point terms, HSE06 was 0.35 eV off on average (16% of their size). That missed our marks, but beat predicting no change between like cases. The others' mean misses were: HISS 0.36 eV (17%), r²SCAN 0.39 eV (18%). At the Si and Ge of a channel, its barriers counted from H₂ in the gas were on average 0.33 eV too low (21%), and its energies to free an H atom 0.48 eV too high (18%). Some of the measured barriers count from H₂ dissolved in the oxide, which could move that first error by 0.1 eV (6%) either way. Those are all in Si, SiGe, SiC or SiO₂, and no other material's, passivant's or step's energy was checked. On Al₂O₃ on Si(001): The disorder of so small a cell leaves a built-in field of about 0.7 V/nm in the film, in HSE06, which shifts its levels with depth."], "members": [{"member": "a dangling bond on Si, backed by three Si, at H126, 0.5 Å into the Si from interface 2, the lower (001) face of Si under Al₂O₃", "note": "In HSE06 the program warned that an end may lie above its minimum, which would make the barrier from it too low. In HSE06 the path passes a well of at least 0.21 eV, so it is more than one step, and only one of its tops was climbed. In HSE06 the path dips at least 0.21 eV under its end on that side of the top, so the barrier from that dip is higher. The two paths differ in whether O227–Al253 and Al136–O195 change, so some of the functionals' spread may come from that.", "HSE06": 0.99, "HISS": 1.08, "r²SCAN": 1.0, "r²SCAN+rVV10": 1.01, "RPBE": 0.84}, {"member": "a dangling bond on Si, backed by two Si and one O, at H120, 0.6 Å into the Si from interface 2, the lower (001) face of Si under Al₂O₃", "note": "In HSE06 and r²SCAN the program warned that an end may lie above its minimum, which would make the barrier from it too low. In HSE06 the path dips at least 0.15 eV under its end on that side of the top, so the barrier from that dip is higher. In r²SCAN the path dips at least 0.12 eV under its end on that side of the top, so the barrier from that dip is higher. The two paths differ in whether O227–Al253 changes, so some of the functionals' spread may come from that.", "HSE06": 0.6, "HISS": 0.65, "r²SCAN": 0.55, "r²SCAN+rVV10": 0.54, "RPBE": 0.47}], "agreement": {"margin": 0.05, "all methods": {"on_each_member's_sign": {"agree": 2, "disagree": 0}, "on_each_pair's_order": {"agree": 1, "disagree": 0}}, "HISS against HSE06": {"on_each_member's_sign": {"agree": 2, "disagree": 0}, "on_each_pair's_order": {"agree": 1, "disagree": 0}, "mean_difference": 0.07, "mean_absolute_difference_as_percent_of_the_mean_size": 8.8, "mean_absolute_difference_in_changes_between_members_as_percent_of_their_mean_size": 10.3}, "r²SCAN against HSE06": {"on_each_member's_sign": {"agree": 2, "disagree": 0}, "on_each_pair's_order": {"agree": 1, "disagree": 0}, "mean_difference": -0.02, "mean_absolute_difference_as_percent_of_the_mean_size": 3.8, "mean_absolute_difference_in_changes_between_members_as_percent_of_their_mean_size": 15.4}, "r²SCAN+rVV10 against HSE06": {"on_each_member's_sign": {"agree": 2, "disagree": 0}, "on_each_pair's_order": {"agree": 1, "disagree": 0}, "mean_difference": -0.02, "mean_absolute_difference_as_percent_of_the_mean_size": 5.0, "mean_absolute_difference_in_changes_between_members_as_percent_of_their_mean_size": 20.5}, "RPBE against HSE06": {"on_each_member's_sign": {"agree": 2, "disagree": 0}, "on_each_pair's_order": {"agree": 1, "disagree": 0}, "mean_difference": -0.14, "mean_absolute_difference_as_percent_of_the_mean_size": 17.6, "mean_absolute_difference_in_changes_between_members_as_percent_of_their_mean_size": 5.1}}}, {"quantity": "the reaction energy, in eV", "methods_and_checks": ["Plane-wave PAW DFT, with waves that fade out about a cutoff of 510 eV and end at 561, the one k-point (¼, ¼, ¼) and 0.01 eV of Gaussian smearing. A learned potential proposed each route, and r²SCAN and HSE06 each relaxed its ends and its elastic band, unless a member's note says otherwise. The other hybrids are single points on HSE06's path, and the other functionals on r²SCAN's. Each member has its own lowest route, so the partner atoms can differ, as well as what the series changes. A route has a start and an end. Each is this route's own local minimum, with the reactants or the products side by side, and their lowest form can lie well under it. A site alone was relaxed once from the clean stack's structure, with no search for lower forms. Against 10 measured activation energies of H₂'s reaction with dangling bonds and of the H's loss, with zero-point terms, HSE06 was 0.35 eV off on average (16% of their size). That missed our marks, but beat predicting no change between like cases. The others' mean misses were: HISS 0.36 eV (17%), r²SCAN 0.39 eV (18%). At the Si and Ge of a channel, its barriers counted from H₂ in the gas were on average 0.33 eV too low (21%), and its energies to free an H atom 0.48 eV too high (18%). Some of the measured barriers count from H₂ dissolved in the oxide, which could move that first error by 0.1 eV (6%) either way. Those are all in Si, SiGe, SiC or SiO₂, and no other material's, passivant's or step's energy was checked. On Al₂O₃ on Si(001): The disorder of so small a cell leaves a built-in field of about 0.7 V/nm in the film, in HSE06, which shifts its levels with depth."], "members": [{"member": "a dangling bond on Si, backed by three Si, at H126, 0.5 Å into the Si from interface 2, the lower (001) face of Si under Al₂O₃", "note": "In HSE06 the program warned that an end may lie above its minimum, which would make the barrier from it too low. In HSE06 the path passes a well of at least 0.21 eV, so it is more than one step, and only one of its tops was climbed. In HSE06 the path dips at least 0.21 eV under its end on that side of the top, so the barrier from that dip is higher. The two paths differ in whether O227–Al253 and Al136–O195 change, so some of the functionals' spread may come from that.", "HSE06": 0.43, "HISS": 0.47, "r²SCAN": 0.36, "r²SCAN+rVV10": 0.32, "RPBE": 0.27}, {"member": "a dangling bond on Si, backed by two Si and one O, at H120, 0.6 Å into the Si from interface 2, the lower (001) face of Si under Al₂O₃", "note": "In HSE06 and r²SCAN the program warned that an end may lie above its minimum, which would make the barrier from it too low. In HSE06 the path dips at least 0.15 eV under its end on that side of the top, so the barrier from that dip is higher. In r²SCAN the path dips at least 0.12 eV under its end on that side of the top, so the barrier from that dip is higher. The two paths differ in whether O227–Al253 changes, so some of the functionals' spread may come from that.", "HSE06": 1.37, "HISS": 1.41, "r²SCAN": 1.41, "r²SCAN+rVV10": 1.4, "RPBE": 1.36}], "agreement": {"margin": 0.05, "all methods": {"on_each_member's_sign": {"agree": 2, "disagree": 0}, "on_each_pair's_order": {"agree": 1, "disagree": 0}}, "HISS against HSE06": {"on_each_member's_sign": {"agree": 2, "disagree": 0}, "on_each_pair's_order": {"agree": 1, "disagree": 0}, "mean_difference": 0.04, "mean_absolute_difference_as_percent_of_the_mean_size": 4.4, "mean_absolute_difference_in_changes_between_members_as_percent_of_their_mean_size": 0.0}, "r²SCAN against HSE06": {"on_each_member's_sign": {"agree": 2, "disagree": 0}, "on_each_pair's_order": {"agree": 1, "disagree": 0}, "mean_difference": -0.015, "mean_absolute_difference_as_percent_of_the_mean_size": 6.1, "mean_absolute_difference_in_changes_between_members_as_percent_of_their_mean_size": 11.7}, "r²SCAN+rVV10 against HSE06": {"on_each_member's_sign": {"agree": 2, "disagree": 0}, "on_each_pair's_order": {"agree": 1, "disagree": 0}, "mean_difference": -0.04, "mean_absolute_difference_as_percent_of_the_mean_size": 7.8, "mean_absolute_difference_in_changes_between_members_as_percent_of_their_mean_size": 14.9}, "RPBE against HSE06": {"on_each_member's_sign": {"agree": 2, "disagree": 0}, "on_each_pair's_order": {"agree": 1, "disagree": 0}, "mean_difference": -0.085, "mean_absolute_difference_as_percent_of_the_mean_size": 9.4, "mean_absolute_difference_in_changes_between_members_as_percent_of_their_mean_size": 16.0}}}, {"quantity": "the top's height over the separated reactants, with the site neutral, any molecule in the gas and any carrier at the band edge of Si, in eV", "methods_and_checks": ["Plane-wave PAW DFT, with waves that fade out about a cutoff of 510 eV and end at 561, the one k-point (¼, ¼, ¼) and 0.01 eV of Gaussian smearing. A learned potential proposed each route, and r²SCAN and HSE06 each relaxed its ends and its elastic band, unless a member's note says otherwise. The other hybrids are single points on HSE06's path, and the other functionals on r²SCAN's. Each member has its own lowest route, so the partner atoms can differ, as well as what the series changes. A route has a start and an end. Each is this route's own local minimum, with the reactants or the products side by side, and their lowest form can lie well under it. A site alone was relaxed once from the clean stack's structure, with no search for lower forms. Against 10 measured activation energies of H₂'s reaction with dangling bonds and of the H's loss, with zero-point terms, HSE06 was 0.35 eV off on average (16% of their size). That missed our marks, but beat predicting no change between like cases. The others' mean misses were: HISS 0.36 eV (17%), r²SCAN 0.39 eV (18%). At the Si and Ge of a channel, its barriers counted from H₂ in the gas were on average 0.33 eV too low (21%), and its energies to free an H atom 0.48 eV too high (18%). Some of the measured barriers count from H₂ dissolved in the oxide, which could move that first error by 0.1 eV (6%) either way. Those are all in Si, SiGe, SiC or SiO₂, and no other material's, passivant's or step's energy was checked. On Al₂O₃ on Si(001): The disorder of so small a cell leaves a built-in field of about 0.7 V/nm in the film, in HSE06, which shifts its levels with depth."], "members": [{"member": "a dangling bond on Si, backed by three Si, at H126, 0.5 Å into the Si from interface 2, the lower (001) face of Si under Al₂O₃", "note": "In HSE06 the program warned that an end may lie above its minimum, which would make the barrier from it too low. In HSE06 the path passes a well of at least 0.21 eV, so it is more than one step, and only one of its tops was climbed. In HSE06 the path dips at least 0.21 eV under its end on that side of the top, so the barrier from that dip is higher. The two paths differ in whether O227–Al253 and Al136–O195 change, so some of the functionals' spread may come from that.", "HSE06": 1.27, "HISS": 1.3, "r²SCAN": 1.0, "r²SCAN+rVV10": 0.76, "RPBE": 1.6}, {"member": "a dangling bond on Si, backed by two Si and one O, at H120, 0.6 Å into the Si from interface 2, the lower (001) face of Si under Al₂O₃", "note": "In HSE06 and r²SCAN the program warned that an end may lie above its minimum, which would make the barrier from it too low. In HSE06 the path dips at least 0.15 eV under its end on that side of the top, so the barrier from that dip is higher. In r²SCAN the path dips at least 0.12 eV under its end on that side of the top, so the barrier from that dip is higher. The two paths differ in whether O227–Al253 changes, so some of the functionals' spread may come from that.", "HSE06": 1.24, "HISS": 1.26, "r²SCAN": 0.96, "r²SCAN+rVV10": 0.71, "RPBE": 1.72}], "agreement": {"margin": 0.05, "all methods": {"on_each_member's_sign": {"agree": 2, "disagree": 0}, "on_each_pair's_order": {"agree": 0, "disagree": 0, "too_close_to_tell": 1}}, "HISS against HSE06": {"on_each_member's_sign": {"agree": 2, "disagree": 0}, "on_each_pair's_order": {"agree": 0, "disagree": 0, "too_close_to_tell": 1}, "mean_difference": 0.025, "mean_absolute_difference_as_percent_of_the_mean_size": 2.0, "mean_absolute_difference_in_changes_between_members_as_percent_of_their_mean_size": null}, "r²SCAN against HSE06": {"on_each_member's_sign": {"agree": 2, "disagree": 0}, "on_each_pair's_order": {"agree": 0, "disagree": 0, "too_close_to_tell": 1}, "mean_difference": -0.275, "mean_absolute_difference_as_percent_of_the_mean_size": 21.9, "mean_absolute_difference_in_changes_between_members_as_percent_of_their_mean_size": null}, "r²SCAN+rVV10 against HSE06": {"on_each_member's_sign": {"agree": 2, "disagree": 0}, "on_each_pair's_order": {"agree": 0, "disagree": 0, "too_close_to_tell": 1}, "mean_difference": -0.52, "mean_absolute_difference_as_percent_of_the_mean_size": 41.4, "mean_absolute_difference_in_changes_between_members_as_percent_of_their_mean_size": null}, "RPBE against HSE06": {"on_each_member's_sign": {"agree": 2, "disagree": 0}, "on_each_pair's_order": {"agree": 0, "disagree": 0, "too_close_to_tell": 1}, "mean_difference": 0.405, "mean_absolute_difference_as_percent_of_the_mean_size": 32.3, "mean_absolute_difference_in_changes_between_members_as_percent_of_their_mean_size": null}}}]}